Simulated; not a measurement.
{"material": "amorphous SiO₂/largely crystalline HfO₂ with an oxide layer of 50% P and 50% Yb, at 3.6×10¹⁴ cations/cm²", "family": "thinner and thicker dipole layers between amorphous silica and largely crystalline hafnia", "design": {"dopant": "P", "codopant": "Yb", "share": 50, "cations": 4}, "added_cations_1e14_per_cm2": {"P": 1.81, "Yb": 1.81}, "method": "Learned potentials made this structure. NEP89 quenched the two films, and PET-MAD relaxed them, and then, with every mass set to 25 u, melted the middle of the stack at 5000 K, held it at 3200 K for 4.5 ps, cooled it to 1400 K in 9 ps and then to 100 K, and relaxed it. r²SCAN in VASP at 420 eV (PAW, Γ point, dipole correction) then relaxed it for up to 12 steps, towards 0.12 eV/Å. Atoms tagged 0 stayed where the potentials put them, and those tagged 2 moved as one body. A threshold shift is the vacuum step of a blank, which is the same stack with a layer of HfO₂, less this stack's. The learned potential is poor for open 4f shells, so it melted Lu in place of Yb, and only the DFT relaxation tells the two apart. There Yb is trivalent, with its 4f electrons held in the core, so their levels are left out of the gap. In trials with P alone, at eight cations a cell, no chain of bonds joined the silica to the hafnia in 3 of 16 cells. The shift of such a cell is that of two separate faces with the oxide between them, and not of a bonded gate stack. Our DFT code has no PAW file of Eu, Gd or Yb with 4f in the core, so VASP calculated these cells. The undoped ones are our DFT code's. The blank's layer has as many cations as this one. What HSE06 adds to the blank is taken from a blank with eight. No cell was tested for whether bonds still join the silica to the hafnia.", "check_against_measurements": "At this dose the method failed its check. With La, Al and Y, mean shifts from the blank were 0.165 V off, where predicting no shift gives 0.166, though the three came out in the measured order. From the stack with no layer, which wasn't the check's zero, they were 0.05 V off. The measured values were interpolated or scaled from other doses, and the other elements and quantities are unchecked at this one. No measured shift was compared for P. No measured shift was compared for Yb.", "limits": "There is no silicon channel, gate metal or fixed charge, and the layer was put at the interface by hand. The potentials have no explicit long-range electrostatics. PET-MAD's energies favour large dipoles more than r²SCAN's do, so it probably exaggerates differences between layers. The slab's free faces can set its gap. The melt's height is fixed by an assumed volume for each oxide, which the added thickness mostly repeats.", "note": "This is one small glass. Its step scatters from glass to glass by 0.6 to 1.2 V, depending on the layer, so only the mean of many is a prediction. A state's shares are of its weight inside VASP's PAW spheres, and another division would give other shares.", "zero_of_the_shifts": "The blank only adds HfO₂ to HfO₂, which should shift nothing, yet its vacuum step lies 0.21 ± 0.05 V from that of the stack with no layer, for an unknown cause. So the zero of these shifts is unsure by about that much, and those from the blank were mostly more negative than the measured ones. This layer's mean shift is negative from the blank and positive from the stack with no layer, so the calculation doesn't show which way it moves a threshold.", "threshold_shift_of_all_cells_V": {"mean": -0.205, "standard_error": 0.078, "cells": 126, "mean_from_the_stack_with_no_layer": 0.014}, "r2SCAN": {"vacuum_step_hafnia_less_silica_eV": -1.026, "slab_gap_eV": 4.004, "highest_filled_state_shares": {"O": 0.84, "Si": 0.0, "Hf": 0.09, "Yb": 0.08, "P": 0.0}, "lowest_empty_state_shares": {"O": 0.12, "Si": 0.0, "Hf": 0.87, "Yb": 0.0, "P": 0.0}, "threshold_shift_V": -0.839, "largest_force_left_eV_per_angstrom": 0.083, "dopants": {"P": {"effective_coordination_number": 3.89, "oxygen_bond_angstrom": 1.537, "share_of_its_oxygens_on_Si": 0.0, "share_of_its_oxygens_on_Hf": 0.75}, "Yb": {"effective_coordination_number": 4.43, "oxygen_bond_angstrom": 2.143, "share_of_its_oxygens_on_Si": 0.11, "share_of_its_oxygens_on_Hf": 0.67}}, "Si_O_Si_bridges": 47, "oxygens_on_one_Si": 2, "O_O_bonds": 0}, "structure_from_the_learned_potentials": {"cell_angstrom": [10.5, 10.5, 28.0], "elements": "O Si O O Si Si O O O O O Si O Si O Si O O Si O O O O Si Si O Si O Si O Si O O O Si Si O O Si O O O Si O Si O Si Si Si O O O Si Si O O O Si O O O O O O O Si O O O O O O O O O Hf Hf O O O O O O O O Hf O O O O O O O Hf O O O O O O Hf Hf O O O O Hf O Hf Hf O O O Hf Hf O O O O Hf O O O Hf O Hf O O O Hf Hf Hf O Hf O Hf O Hf Hf Hf Hf O O Hf O Yb O O O O P O Yb P O O", "tags": "100000110010011000101101101111001010101110010001001100001110001000001010212211122222122112221212211112211111122111121221112122222222221111221111111111111111", "positions_angstrom": [[8.421, 9.449, 9.542], [5.124, 1.172, 6.143], [5.323, 3.706, 8.481], [8.865, 1.651, 5.846], [7.66, 2.62, 6.365], [10.136, 1.412, 6.816], [7.561, 1.731, 12.336], [3.656, 0.484, 10.281], [8.237, 4.099, 6.113], [4.528, 6.225, 8.487], [0.068, 8.644, 12.136], [8.641, 9.618, 7.973], [7.549, 8.554, 5.122], [3.442, 0.926, 11.832], [2.975, 2.477, 11.87], [0.167, 6.698, 8.507], [8.772, 8.165, 7.271], [3.753, 8.69, 8.948], [2.858, 9.964, 9.313], [9.89, 0.076, 7.695], [9.783, 3.289, 12.717], [4.946, 0.973, 12.457], [0.75, 8.021, 7.711], [9.712, 7.421, 11.476], [1.67, 9.01, 11.8], [2.434, 0.303, 8.007], [7.303, 8.754, 10.492], [8.136, 7.759, 11.451], [2.33, 3.503, 10.809], [3.343, 4.343, 9.899], [5.025, 7.752, 8.532], [9.002, 6.321, 5.303], [6.152, 1.798, 10.197], [10.246, 2.674, 7.845], [9.183, 1.767, 12.167], [6.013, 2.256, 8.678], [9.786, 0.636, 13.114], [3.163, 4.462, 7.084], [10.3, 2.744, 9.511], [9.794, 4.171, 10.185], [6.636, 9.924, 11.353], [3.552, 1.296, 5.763], [1.809, 5.321, 6.782], [2.402, 7.729, 12.392], [9.44, 5.14, 6.331], [1.423, 5.681, 8.335], [2.34, 0.419, 6.397], [10.29, 4.533, 11.705], [8.935, 7.883, 5.663], [7.305, 10.165, 7.249], [1.651, 9.348, 10.202], [1.414, 4.509, 11.712], [4.047, 4.688, 8.476], [1.264, 8.144, 6.162], [5.156, 1.198, 7.781], [0.493, 4.634, 6.061], [6.201, 7.945, 9.635], [6.32, 0.989, 11.595], [9.56, 1.686, 10.55], [9.471, 5.82, 7.809], [0.996, 1.225, 5.992], [10.416, 8.448, 5.258], [1.504, 5.164, 15.352], [2.024, 6.709, 5.915], [6.22, 2.295, 5.653], [6.49, 9.203, 6.2], [7.465, 2.416, 7.969], [5.609, 8.139, 7.056], [10.275, 7.12, 9.986], [2.268, 9.375, 5.875], [1.384, 2.631, 9.82], [5.518, 10.246, 5.466], [4.421, 5.081, 22.828], [0.505, 1.598, 15.355], [6.906, 10.33, 21.061], [8.38, 3.33, 22.448], [9.566, 6.968, 18.697], [0.334, 6.99, 17.121], [1.386, 8.874, 15.294], [1.656, 3.327, 21.062], [4.423, 8.579, 22.825], [6.903, 3.331, 21.065], [9.628, 3.339, 20.86], [4.424, 1.58, 22.825], [2.796, 7.232, 17.802], [5.791, 5.081, 21.355], [4.381, 10.332, 20.868], [0.16, 10.311, 17.04], [3.055, 0.808, 15.519], [1.656, 6.827, 21.064], [1.981, 1.575, 22.875], [9.676, 1.582, 22.814], [8.044, 1.17, 18.294], [0.542, 5.077, 21.347], [8.135, 6.503, 17.336], [7.235, 8.581, 22.876], [1.98, 5.075, 22.877], [8.551, 2.871, 15.811], [9.868, 5.987, 12.262], [5.372, 1.535, 19.288], [1.491, 1.494, 17.149], [0.545, 8.576, 21.345], [4.377, 6.832, 20.87], [5.731, 5.144, 19.292], [8.541, 8.821, 18.178], [3.339, 4.792, 18.368], [7.973, 8.392, 16.253], [5.345, 6.397, 16.914], [1.472, 8.681, 17.321], [0.546, 1.576, 21.344], [7.236, 1.579, 22.875], [3.677, 2.266, 17.27], [9.339, 8.342, 14.933], [9.524, 0.037, 18.788], [4.872, 3.414, 18.66], [1.981, 8.578, 22.876], [5.31, 8.521, 19.118], [6.905, 6.83, 21.066], [1.658, 10.328, 21.059], [10.439, 3.681, 15.189], [8.23, 10.452, 15.766], [2.329, 10.4, 12.463], [9.674, 5.082, 22.821], [1.572, 5.313, 17.483], [9.676, 8.578, 22.816], [8.382, 6.828, 22.449], [4.376, 3.335, 20.87], [9.628, 6.831, 20.86], [7.234, 5.08, 22.878], [3.126, 3.326, 22.454], [8.382, 10.328, 22.446], [5.793, 1.579, 21.354], [9.632, 10.331, 20.86], [3.128, 10.326, 22.452], [0.375, 8.61, 19.187], [7.26, 1.624, 16.555], [0.84, 3.433, 17.088], [4.479, 6.632, 18.711], [3.128, 6.826, 22.454], [5.794, 8.58, 21.354], [4.497, 10.3, 18.778], [2.676, 10.228, 18.053], [0.347, 5.378, 19.109], [10.152, 10.214, 14.87], [6.353, 3.36, 17.355], [7.49, 4.855, 16.126], [3.941, 7.058, 14.92], [0.574, 1.373, 19.042], [9.284, 5.17, 15.126], [5.226, 0.284, 16.905], [5.35, 6.852, 15.416], [6.141, 8.189, 15.43], [1.952, 7.059, 14.314], [4.33, 1.342, 16.102], [6.165, 5.78, 14.712], [5.41, 2.002, 15.285]]}, "structure_after_r2SCAN": {"cell_angstrom": [10.5, 10.5, 28.0], "elements": "O Si O O Si Si O O O O O Si O Si O Si O O Si O O O O Si Si O Si O Si O Si O O O Si Si O O Si O O O Si O Si O Si Si Si O O O Si Si O O O Si O O O O O O O Si O O O O O O O O O Hf Hf O O O O O O O O Hf O O O O O O O Hf O O O O O O Hf Hf O O O O Hf O Hf Hf O O O Hf Hf O O O O Hf O O O Hf O Hf O O O Hf Hf Hf O Hf O Hf O Hf Hf Hf Hf O O Hf O Yb O O O O P O Yb P O O", "tags": "100000110010011000101101101111001010101110010001001100001110001000001010212211122222122112221212211112211111122111121221112122222222221111221111111111111111", "positions_angstrom": [[8.416, 9.457, 9.54], [5.124, 1.172, 6.143], [5.323, 3.706, 8.481], [8.865, 1.651, 5.846], [7.66, 2.62, 6.365], [10.136, 1.412, 6.816], [7.534, 1.785, 12.337], [3.66, 0.48, 10.282], [8.237, 4.099, 6.113], [4.528, 6.225, 8.487], [0.087, 8.652, 12.126], [8.641, 9.618, 7.973], [7.549, 8.554, 5.122], [3.433, 0.925, 11.835], [2.974, 2.479, 11.869], [0.167, 6.698, 8.507], [8.772, 8.165, 7.271], [3.753, 8.69, 8.948], [2.863, 9.971, 9.303], [9.89, 0.076, 7.695], [9.764, 3.328, 12.629], [4.934, 0.962, 12.458], [0.75, 8.021, 7.711], [9.708, 7.447, 11.463], [1.663, 9.034, 11.719], [2.434, 0.303, 8.007], [7.296, 8.773, 10.497], [8.132, 7.771, 11.448], [2.327, 3.499, 10.809], [3.328, 4.333, 9.885], [5.025, 7.752, 8.532], [9.002, 6.321, 5.303], [6.136, 1.794, 10.194], [10.246, 2.674, 7.845], [9.143, 1.824, 12.086], [6.013, 2.256, 8.678], [9.814, 0.668, 12.934], [3.163, 4.462, 7.084], [10.288, 2.781, 9.486], [9.825, 4.238, 10.122], [6.658, 9.949, 11.37], [3.552, 1.296, 5.763], [1.809, 5.321, 6.782], [2.442, 7.741, 12.205], [9.44, 5.14, 6.331], [1.423, 5.681, 8.335], [2.34, 0.419, 6.397], [10.298, 4.573, 11.648], [8.935, 7.883, 5.663], [7.305, 10.165, 7.249], [1.6, 9.403, 10.138], [1.42, 4.522, 11.707], [4.047, 4.688, 8.476], [1.264, 8.144, 6.162], [5.156, 1.198, 7.781], [0.493, 4.634, 6.061], [6.198, 7.97, 9.632], [6.308, 1.006, 11.603], [9.456, 1.757, 10.465], [9.471, 5.82, 7.809], [0.996, 1.225, 5.992], [10.416, 8.448, 5.258], [1.577, 5.241, 15.155], [2.024, 6.709, 5.915], [6.22, 2.295, 5.653], [6.49, 9.203, 6.2], [7.465, 2.416, 7.969], [5.609, 8.139, 7.056], [10.265, 7.151, 9.972], [2.268, 9.375, 5.875], [1.357, 2.623, 9.844], [5.518, 10.246, 5.466], [4.462, 5.245, 22.526], [0.566, 1.706, 15.126], [6.946, 10.494, 20.758], [8.421, 3.494, 22.145], [9.618, 7.116, 18.402], [0.405, 7.119, 16.863], [1.459, 8.988, 15.072], [1.696, 3.491, 20.759], [4.464, 8.743, 22.522], [6.943, 3.495, 20.762], [9.668, 3.503, 20.558], [4.464, 1.744, 22.522], [2.866, 7.362, 17.499], [5.831, 5.245, 21.052], [4.421, 10.496, 20.565], [0.221, 10.426, 16.788], [3.139, 0.952, 15.228], [1.696, 6.991, 20.761], [2.022, 1.739, 22.572], [9.716, 1.746, 22.511], [8.079, 1.278, 18.026], [0.582, 5.242, 21.044], [8.175, 6.664, 17.066], [7.276, 8.746, 22.573], [2.021, 5.239, 22.574], [8.626, 2.975, 15.597], [9.883, 6.013, 12.225], [5.411, 1.694, 19.002], [1.553, 1.611, 16.902], [0.586, 8.74, 21.042], [4.417, 6.996, 20.567], [5.778, 5.3, 19.002], [8.594, 8.958, 17.922], [3.402, 4.944, 18.098], [7.972, 8.553, 16.015], [5.404, 6.517, 16.618], [1.536, 8.806, 17.089], [0.586, 1.74, 21.041], [7.276, 1.743, 22.572], [3.74, 2.402, 16.998], [9.389, 8.441, 14.777], [9.569, 0.166, 18.508], [4.923, 3.569, 18.381], [2.022, 8.742, 22.573], [5.359, 8.679, 18.817], [6.945, 6.994, 20.763], [1.698, 10.492, 20.756], [10.507, 3.768, 15.012], [8.272, 10.576, 15.528], [2.3, 10.403, 12.425], [9.714, 5.247, 22.518], [1.629, 5.436, 17.247], [9.716, 8.743, 22.513], [8.422, 6.992, 22.146], [4.416, 3.5, 20.567], [9.669, 6.995, 20.557], [7.274, 5.244, 22.576], [3.167, 3.49, 22.151], [8.422, 10.493, 22.143], [5.833, 1.744, 21.051], [9.672, 10.495, 20.557], [3.168, 10.49, 22.149], [0.429, 8.757, 18.908], [7.312, 1.75, 16.297], [0.922, 3.541, 16.882], [4.548, 6.782, 18.41], [3.168, 6.99, 22.151], [5.834, 8.745, 21.05], [4.556, 10.458, 18.492], [2.739, 10.372, 17.786], [0.392, 5.522, 18.844], [10.228, 10.282, 14.676], [6.413, 3.482, 17.101], [7.549, 4.979, 15.893], [4.003, 7.117, 14.618], [0.612, 1.504, 18.76], [9.366, 5.266, 14.944], [5.292, 0.423, 16.629], [5.411, 6.938, 15.11], [6.196, 8.271, 15.099], [1.982, 7.116, 14.136], [4.398, 1.487, 15.828], [6.224, 5.854, 14.43], [5.482, 2.16, 15.031]]}, "run_times": ["melt and quench of 2 cells with the learned potential PET-MAD, 64 runs (156 atoms): 1,892 to 5,159 s each on 4 vCPUs (AMD EPYC, Intel Xeon).", "r²SCAN relaxation in VASP, 128 runs (156 atoms): 728 to 9,802 s each on 16 vCPUs (AMD EPYC, Intel Xeon).", "HSE06 single point in VASP, 4 runs (156 atoms): 1,035 to 1,265 s each on 16 vCPUs (AMD EPYC, Intel Xeon)."]}